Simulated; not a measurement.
{"formula": "Ge3SeS2", "space_group": "P2_1/m", "property": "point defect", "of": {"defect": "S vacancy", "site": ["S", "2e", 0.7333, 0.25, 0.9491]}, "method": {"name": "r²SCAN+rVV10 supercell at one k-point, searched from several starting structures in PBEsol, corrected for its size, and set against HSE06's band edges", "program": "VASP 6.6.1, with our DFT code for the band edges and the permittivity, and pydefect 0.10.1 for the correction", "known_error": "Seven anion vacancies' levels were 0.6 eV from measured ones on average; formation energies were 0.5 eV off for Schottky and Frenkel pairs, nearly all in halides, and a like calculation of neutral oxygen vacancies was 0.8 eV off."}, "notes": ["Charges from +2 to −2 were calculated, in a supercell of 72 atoms whose images lie 11.6 Å apart. There, at one mean-value k-point, away from Γ, VASP relaxed 15 defect structures with PBEsol, and then, with r²SCAN+rVV10, the best at each charge that the defect held. A relaxation stops, often at its first step in the second functional, once it is predicted to gain under 4 meV more in the first or 8 meV in the second, and that gain is counted. One that runs out of steps may have up to 50 meV left. The size correction (after Kumagai and Oba) uses a static permittivity of 18 to 32 by axis. Of two sites it is on the one that is lowest at a charge of +2, by 0.25 eV in PBEsol. Its other charges were started only there, and on another site its levels may differ."], "caution": "Some of these results are doubtful; see the notes after them.", "structure": {"cell": {"a": 5.785, "b": 3.664, "c": 12.435, "beta": 98.87}, "sites": [["Ge", "2e", 0.1215, 0.25, 0.1519], ["Ge", "2e", 0.255, 0.25, 0.4931], ["Ge", "2e", 0.3393, 0.25, 0.8312], ["Se", "2e", 0.5227, 0.25, 0.2841], ["S", "2e", 0.7333, 0.25, 0.9491], ["S", "2e", 0.9478, 0.25, 0.6117]], "relaxed_in": "r²SCAN+rVV10", "starting_structure": "a calculated one from the Alexandria database"}, "values": {"host_band_gap_eV": 0.9, "stable_charges": [2, 0, -1, -2], "further_charges_may_be_stable": true, "transition_levels": [{"charges": "+2/0", "above_valence_band_eV": 0.3, "below_conduction_band_eV": 0.6}, {"charges": "0/-1", "above_valence_band_eV": 0.49, "below_conduction_band_eV": 0.41}, {"charges": "-1/-2", "above_valence_band_eV": 0.56, "below_conduction_band_eV": 0.34}], "formation_energy_with_fermi_level_at_valence_band_top_eV": {"+2": 0.96, "+1": 1.47, "0": 1.56, "-1": 2.05, "-2": 2.62}, "formation_energy_with_fermi_level_in_mid_gap_eV": 1.56, "growth_for_these_energies": {"favours_the_defect": "most", "chemical_potentials_from_elements_at_0_K_eV": {"S": -0.6}, "in_equilibrium_with": ["the phases into which the crystal would decompose, in its place", "elemental Ge", "solid GeS₂ from the Materials Project"]}, "unpaired_electrons": {"+2": 0, "0": 0, "-1": 1, "-2": 0}, "capture_of_a_carrier": {"charge_before": -1, "captures": "hole", "zero_phonon_line_eV": 0.49, "relaxation_energy_eV": 0.26, "mean_phonon_energy_meV": null, "huang_rhys_factor": null, "classical_barrier_to_nonradiative_capture_eV": null, "emission_peak_if_radiative_eV": null, "emission_width_at_300_K_eV": null}}, "ground_state": {"method": "r²SCAN+rVV10", "program": "our DFT code", "energy_above_hull_meV_per_atom": 64, "magnetic_order": "none"}, "notes_on_the_results": {"notes": ["Aligned by the mean electrostatic potential, HSE06's valence-band top lies 0.14 eV below r²SCAN+rVV10's, and its conduction-band bottom 0.19 eV above r²SCAN+rVV10's, whose gap is 0.57 eV with the supercell's settings. Unless it is said below, a deep level stays put while those edges move, so its depth changes by that edge's shift.", "The level (+2/0) takes more than one electron at once (negative U), and there the charge +1 lies 0.21 eV higher.", "At a charge of +2, its 3 nearest Ge (at first 2.44 to 2.51 Å away) move by 0.3 to 0.7 Å outwards. At a charge of 0, its 3 nearest Ge (at first 2.44 to 2.51 Å away) move by 0.1 to 0.6 Å inwards. At a charge of −1, with one unpaired electron and 44% of the atoms' spin on three Ge, one Ge atom nearby moves 2.2 Å, into the empty site, and then has 1 Se at 2.47 Å and 2 Ge at 2.52 to 2.56 Å. At a charge of −2, one Ge atom nearby moves 2.3 Å, into the empty site, and then has 4 Ge at 2.53 to 3.05 Å and 1 Se at 2.62 Å.", "These energies put the crystal 64 meV per atom above its competing phases of other formulas, so it is taken as level with them, which narrows the chemical potentials' range or fixes them.", "At a charge of −1 the defect can capture a hole from the valence-band top, which frees 0.49 eV. The atoms then rearrange, by 24.7 amu^½ Å in mass-weighted distance, and give 0.26 eV to phonons, so the emission peaks at 0.23 eV. Of that relaxation, 0.05 eV is the correction for the cell's size, mostly for the ions' polarisation beyond it. The motion and its forces are only those within the cell. An atom moves by 1.5 Å or more, so that distance is too long if a like site lies nearer. By the forces that set off that motion, the phonons' mean energy is 15 meV, and so the Huang–Rhys factor is 17. That makes the band 0.15 eV wide at half its height in the cold, and 0.28 eV at 300 K. The two states' parabolas cross 0.05 eV up, which is the classical barrier to capture without light. Any error in HSE06's gap passes into these energies. One pair of parabolas doesn't describe so long a move, so the phonons' energy, the Huang–Rhys factor and the barrier can't be trusted. By these energies so much of what the capture frees goes to phonons that it would hardly give light, so its peak and width are only for information. In our tests in GaN, this method's emission peaks were 0.15 to 0.9 eV too low.", "Not every starting structure settled in the search for a distortion that traps an electron at a charge of +2, so a lower state at a charge of +1 may have been missed.", "A separate search, for the crystal's doping limits, found this defect lower, with a formation energy at the valence-band top of 2.06 eV at a charge of −2, though perhaps on another site. So a stable charge or a level may be missing or wrong here.", "No growth is in equilibrium with so unstable a crystal. Its own atoms' chemical potentials are on average 0.06 eV higher than those that are used, and one element's may be many times that, which would shift the formation energies, but not the levels.", "The charge −1 is stable by only 0.04 eV, which is within this method's error, so it may not be stable at all. At a charge of −1 and −2 it has in effect become Ge on S's site beside a vacancy of Ge. No barrier to that change was calculated, so a plain vacancy may persist, with other levels. Only the nearest neighbours are listed, so longer bonds may be left out.", "The remaining notes are on the crystal's structure and ground state.", "At its size, the gap in r²SCAN+rVV10 is typically 20 to 40% too narrow, by our tests, and can be under half the real one."]}, "run_times": {"this_property": ["Our DFT code, r²SCAN single point, 2 runs (12 atoms): 9 s (40 k-points) and 20 s (144 k-points) on 4 vCPUs (AMD EPYC).", "Our DFT code, r²SCAN single point with band energies (12 atoms, 100 k-points, bands at 148 k-points): 15 s on 16 vCPUs (AMD EPYC).", "Our DFT code, r²SCAN single point with band energies, 2 runs (12 atoms, 100 k-points): 17 s (bands at 22 k-points) and 17 s (bands at 30 k-points) on 4 vCPUs (AMD EPYC).", "Our DFT code, HSE06 single point with band energies (12 atoms, 70 k-points, bands at 6 k-points): 3.4 min on 16 vCPUs (AMD EPYC).", "Our DFT code, r²SCAN single point with band energies (12 atoms, 70 k-points, bands at 4 k-points): 19 s on 4 vCPUs (AMD EPYC).", "Our DFT code, r²SCAN DFPT Γ-point phonons, permittivity and Born charges with their ground state (12 atoms, 100 k-points, further k-points of its own for the field's response): 1.7 min on 16 vCPUs (AMD EPYC).", "pydefect, finite-size charge corrections, 16 runs: 2 to 3 s each on 4 vCPUs, summing to 39 s.", "Its runs, timed or not, include those on the perfect crystal, and any on an element, but not those behind its hull of competing phases."]}}